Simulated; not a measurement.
{"formula": "Ac2AgIrO8", "space_group": "P-1", "property": "Bader charges", "method": {"name": "r²SCAN, with Bader's analysis of the density", "program": "our DFT code", "known_error": "In our tests on over 100 crystals, our DFT code's and VASP's mean charges of an element differed by 0.01 e in the median, and by about 0.3 e at most, in perchlorates, where our DFT code's match a calculation with all the electrons."}, "notes": ["Sites are numbered by element in the order of the structure's list, and are given only where an element's atoms differ by 0.05 e or more.", "A Bader charge is not an oxidation state: in a salt it's usually smaller, and in an alloy it also counts how the atoms share the space.", "Our own script averages the atoms' charges, and gives any maximum of the density on a bond between two like atoms of a non-metal or metalloid to those atoms.", "Electrons between the atoms, as in an electride, count as an atom's unless the density has a maximum there.", "The values leave out spin–orbit coupling.", "The remaining notes are on the crystal's structure and ground state.", "Without a U, r²SCAN can turn an insulating oxide or halide with moments into a metal.", "The magnetic orders were compared without spin–orbit coupling, which is strong on Ir, and can change which is lowest.", "r²SCAN can give a metal moments that are too large, or that the real one lacks, and can choose the wrong order."], "structure": {"cell": {"a": 4.404, "b": 5.428, "c": 7.209, "alpha": 84.51, "beta": 87.71, "gamma": 84.33}, "sites": [["Ag", "1a", 0, 0, 0], ["Ac", "2i", 0.3015, 0.485, 0.7546], ["Ir", "1b", 0, 0, 0.5], ["O", "2i", 0.2086, 0.0112, 0.7419], ["O", "2i", 0.2123, 0.2491, 0.3769], ["O", "2i", 0.2183, 0.6626, 0.0613], ["O", "2i", 0.2952, 0.7526, 0.4388]], "relaxed_in": "r²SCAN", "starting_structure": "a calculated one from the Alexandria database"}, "values": {"mean_charges_e": {"Ag": 1.1, "Ac": 2.35, "Ir": 2.37, "O": -1.02}, "charges_of_unlike_sites_e": {"O1": -0.98, "O2": -0.94, "O3": -1.19, "O4": -0.97}, "mean_basin_volumes_Å3": {"Ag": 17.5, "Ac": 20.4, "Ir": 10.2, "O": 12.8}}, "ground_state": {"method": "r²SCAN", "program": "our DFT code", "energy_above_hull_meV_per_atom": 72, "magnetic_order": "antiferromagnetic"}, "run_times": {"this_property": ["Our DFT code, r²SCAN single point with Bader charges (24 atoms, 288 k-points, spin-polarised): 3.2 min on 16 vCPUs (Intel Xeon)."]}}